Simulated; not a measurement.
{"formula": "TaCrNi14", "space_group": "P4/mmm", "property": "magnetic ground state among collinear orders", "method": {"name": "r²SCAN", "program": "dft", "known_error": "On metals of V to Ni other than oxides and halides in our tests, it told rightly whether a magnet has a net moment or is an antiferromagnet in 82 of 96, made strong magnets' net moments 14% too large on average, and gave moments to 13 of 22 that have no magnetic order. Its competing phases and elements may have used any of our builds. Put on one zero, their energies agreed within 0.13 meV per atom in nine of ten, but about one magnetic run in fifty ended in another state."}, "notes": ["The moments are spins alone, and a site's is that within a sphere whose radius is about 0.4 of its atom's shortest bond.", "A label such as Ni1 counts that element's sites, in the structure's order.", "The values with spin–orbit coupling rest on a further run, with no atom moved and the spins started along c. All the others leave it out.", "Moments that are too large can reverse the polarisation's sign, as they do in iron.", "r²SCAN puts the magnetic metals Cr, Fe and Co too low in energy beside many of their compounds, so one that has been made can seem unstable, most of all where that element is among its competing phases.", "In our tests r²SCAN made most magnetic metals' net moments too large, a few by over half. A weak moment can be several times too large, and even a large one may not be real."], "caution": "Some of these results are doubtful; see the notes after them.", "values": {"magnetic_order": "ferrimagnetic", "kind_of_order_is_decided_in_this_method": false, "net_moment_μB_per_formula_unit": 5.78, "magnetisation_T": 0.38, "site_moments_μB": {"Ta": [-0.05, -0.16], "Cr": [2.48, -2.68], "Ni1": 0.85, "Ni2": 0.79, "Ni3": 0.75, "Ni4": [0.21, 0.0], "Ni5": [0.44, 0.4]}, "spin_polarisation_at_fermi_level_percent": -70, "with_spin_orbit": {"sizes_of_spin_moments_μB": {"Ta": {"from": 0.04, "to": 0.16}, "Cr": {"from": 2.5, "to": 2.67}, "Ni": {"from": 0.01, "to": 0.85}}, "net_spin_moment_μB_per_formula_unit": 5.88}, "without_it_on_the_same_k_points": {"sizes_of_spin_moments_μB": {"Ta": {"from": 0.04, "to": 0.16}, "Cr": {"from": 2.51, "to": 2.68}, "Ni": {"from": 0.0, "to": 0.85}}, "net_spin_moment_μB_per_formula_unit": 5.92}, "list_of_orders": [{"order": "the ground state's order (spins opposed in half of the Cr–Ni2 pairs at 3.52 Å and none of the Cr–Cr pairs at 5.00 Å)", "energy_meV_per_magnetic_atom": -10.2}, {"order": "spins opposed in all of the Cr–Ni2 pairs at 3.52 Å and none of the Cr–Cr pairs at 5.00 Å", "energy_meV_per_magnetic_atom": -8.3}, {"order": "parallel spins", "energy_meV_per_magnetic_atom": 0}]}, "structure": {"cell": {"a": 5.002, "c": 7.054}, "sites": [["Ta", "1a", 0, 0, 0], ["Cr", "1c", 0.5, 0.5, 0], ["Ni", "1b", 0, 0, 0.5], ["Ni", "1d", 0.5, 0.5, 0.5], ["Ni", "2e", 0, 0.5, 0.5], ["Ni", "2f", 0, 0.5, 0], ["Ni", "8r", 0.2522, 0.2522, 0.2568]], "relaxed_in": "r²SCAN", "starting_structure": "a calculated one from the Alexandria database"}, "ground_state": {"method": "r²SCAN", "program": "dft", "energy_above_hull_meV_per_atom": 38}, "notes_on_the_results": {"notes": ["By their coarse meshes of k-points, the list's energies can be several meV off.", "The polarisation is averaged over about 0.1 eV, and is negative since it favours the minority spin.", "The magnetic order is undecided, since the lowest states are too close to rank with confidence. One of them has a net moment of 3.4 μB per formula unit, and the values are for another. Spins are parallel out to 2.50 Å, and opposed in half of the Cr–Ni2 pairs at 3.53 Å and in none of the Ni1–Ni2 pairs at 3.54 Å. That leaves out the Ni atoms with smaller moments.", "This is the lowest state found from eight collinear starts. The list's distances and energies, per magnetic atom, are from rougher runs with fewer k-points, on the structure relaxed from parallel spins. With the two compared states relaxed and with the full k-points, this state lies 8.7 meV per magnetic atom below parallel spins. The list leaves out further states, from +5.1 up. The atoms that count as magnetic here are all of the Cr and 2/7 of the Ni.", "In its magnetic order, a distortion shifts atoms by up to 0.01 Å, which is averaged out in the structure that is given."]}}